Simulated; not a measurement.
{"formula": "BaSrTi2O6", "space_group": "P4/mmm", "property": "orbital make-up of the electronic states", "method": {"name": "r²SCAN, with Löwdin's projections of the states", "program": "our DFT code", "known_error": "In our tests on 61 crystals, our DFT code and VASP agreed within 0.05 eV on a centre and 1 point on a share nine times in ten, but another choice of orbitals often changes a share by 10 to 60% of itself, and typically moves a centre by 0.1 eV, or by 0.3 for an early metal's d and 0.7 for a metal's p."}, "notes": ["Our DFT code projects the states on free atoms' orbitals, made orthogonal by Löwdin's method, and our own script averages over energy, so counts and shares are approximate.", "A shell's centre is the mean energy of the middle 80% of its filled states, over all its element's atoms, and its marks are the means around their 10% and 90% points. Its count includes its share of the bonds, so a formally empty shell has one too.", "What a shell has below the lowest energy that is counted, as in the 2s bands of N, O and F, is left out, so its count can be short.", "Energies are from the valence-band top, and states are counted down to −12 eV, or −17 for Ba 5p. A shell may have gaps between its marks, so its centre is a mean and needn't be a level. Weight in a distant band can pull a mark far out, and the centre too.", "The shares of the highest filled and the lowest empty state are means over any states that are degenerate with them. Those within 0.3 eV can differ, since a flatter band nearby can outweigh that state.", "The rest of the states lies in shells that aren't named, such as most elements' outer s, or in no orbital, as between the atoms. Most metals' empty p shells aren't projected on, so their neighbours' counts and shares take in part of that weight.", "The empty d shells of Ba and Sr are projected on for the shares, and not for the counts.", "The d shells of Ba and Sr are wide enough to take in part of the neighbours' states, so their weight in the filled states can be too high.", "These states are calculated without spin–orbit coupling, which would split Ba 5p.", "The remaining notes are on the crystal's structure and ground state.", "The gap in r²SCAN is typically 20 to 30% too narrow, by our tests."], "values": {"filled_shells": {"Ba 5p": {"electrons_per_atom": 5.9, "centre_eV": -10.11, "lower_mark_eV": -10.4, "upper_mark_eV": -8.0}, "Ti 3d": {"electrons_per_atom": 2.0, "centre_eV": -3.18, "lower_mark_eV": -4.2, "upper_mark_eV": -1.6}, "O 2p": {"electrons_per_atom": 5.1, "centre_eV": -2.15, "lower_mark_eV": -4.0, "upper_mark_eV": -0.6}}, "shares_within_0.3_eV_of_the_valence_band_top_percent": {"O 2p": 97, "Sr 4d": 1, "Ba 5d": 1, "the rest": 1}, "shares_within_0.3_eV_of_the_conduction_band_bottom_percent": {"Ti 3d": 94, "O 2p": 3, "Ba 5d": 1, "Sr 4d": 1}, "shares_of_the_highest_filled_state_percent": {"O 2p": 99, "the rest": 1}, "shares_of_the_lowest_empty_state_percent": {"Ti 3d": 95, "Ba 5d": 2, "Sr 4d": 2}}, "structure": {"cell": {"a": 3.951, "c": 7.899}, "sites": [["Ba", "1a", 0, 0, 0], ["Sr", "1b", 0, 0, 0.5], ["Ti", "2h", 0.5, 0.5, 0.2551], ["O", "1c", 0.5, 0.5, 0], ["O", "1d", 0.5, 0.5, 0.5], ["O", "4i", 0, 0.5, 0.2583]], "relaxed_in": "r²SCAN", "starting_structure": "a calculated one from the Alexandria database"}, "ground_state": {"method": "r²SCAN", "program": "our DFT code", "energy_above_hull_meV_per_atom": 5, "magnetic_order": "none"}, "notes_on_the_results": {"notes": ["The highest energy at which Ba 5p holds most of the states is −9.82 eV, and the next band begins 5.20 eV above that."]}, "run_times": {"this_property": ["Our DFT code, r²SCAN single point with density of states, 2 runs (10 atoms, 196 k-points, 1,372-point k-mesh for the density of states): 7 to 8 s each on 16 vCPUs (AMD EPYC).", "Of these, the runs added for the analysis of the shells (methods run: r²SCAN) used 2.1 vCPU-minutes.", "Of these, the runs added for the analysis of the band edges (methods run: r²SCAN) used 1.9 vCPU-minutes.", "A calculation may also rest on runs that weren't added for it."]}}